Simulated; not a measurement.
{"material": "GaN with Lu on 33.3% of the cation sites, as a (0001) film at -1% biaxial strain", "series": ["GaN with 16 X on cation sites, in a cell of 48 formula units, as a film at -1% strain: the element X changes", "GaN with n Lu on cation sites, in a cell of 48 formula units, as a film at -1% strain: the number n changes", "GaN with 16 Lu on cation sites, in a cell of 48 formula units, as a film: the strain changes"], "method": "Plane-wave PAW DFT in our DFT code, with static nuclei, in a neutral periodic cell of 48 formula units, Ga32Lu16N48. Structures were searched with the learned potential PET-MAD, which also proposed the steps, and relaxed on r²SCAN+rVV10's forces at the k-point (¼, ¼, ¼). Values in r²SCAN, PBEsol and LDA are each relaxed again in that functional, on its own lattice, and HSE06's are single points on the r²SCAN+rVV10 structures. Energies, gaps and charges are taken on four k-points that include Γ, after a search for lower electronic states, which also tries spin in the main method, and in the others if the gap is narrow. A gap is between the last filled and the first empty level there, a defect's included. The smooth cutoff is centred at 570 eV, or 510 eV in HSE06. The film is a bulk cell with no surfaces, whose plane is held at this strain from the same composition's stress-free wurtzite phase (positive is tensile). Its height is free. The cations are in one fixed quasi-random arrangement. Coordinations are Hoppe's effective ones, with their weighted bond lengths. The dopants' and vacancies' sites aren't searched again in the reversed state, so it can differ in energy. Uniform reversal is a climbing elastic band on which the columns of atoms along c are held in step. The atoms are otherwise free. A barrier is its top over the starting state. That top wasn't tested for a second unstable direction, so a lower way may lie beside it. The polarisation is half the charge that a reversal moves along c, by Berry phases. Those phases, and the images' and the reversed state's energies, are at (¼, ¼, ¼). The steepest slope is the field along c at which the band's own path would run downhill throughout. Nothing is relaxed in a field, so it only estimates the intrinsic coercive field. Real films switch by nuclei and moving walls, at lower fields. The free path holds no atoms, and its barrier depends on the cell's size. It was searched with PET-MAD, on which its way between the saddles rests. The other methods have only the saddle that is highest in the main one.", "known_errors": ["The checks against measurements give mean differences, for r²SCAN+rVV10 unless another method is named. Our marks were set beforehand. A value's is in brackets, and changes between compositions or stresses have to be within 50% of their size, with 80% going the right way.", "The polarisation, against the remanent one of AlScN, AlBN, AlYN, AlGdN, GaScN and ZnMgO films: 7% off on 15 values (mark 10%); the changes are 37% off; 6 of 6 go the right way. This met our marks.", "The steepest slope of a uniform reversal's energy against its polarisation, in stress-free cells, against alloy films' coercive fields: 4.0 times as large on 9 values (mark 50%). This missed our marks. In clamped AlScN it's 6 times. Films switch by nuclei and moving walls.", "That slope's relative changes, against those of coercive fields: the changes are 39% off; 12 of 14 go the right way. This met our marks.", "Barriers have no measured values. Other dopants weren't checked, nor the effects of vacancies.", "VASP's r²SCAN+rVV10 differs by 1% on 6 barriers (of 228 meV per formula unit on average).", "In undoped crystals, on 24 barriers (of 409 meV per formula unit on average), the differences from the RPA are 3% for r²SCAN+rVV10, 4% for r²SCAN, 8% for PBEsol, 4% for LDA and 2% for HSE06.", "The free path is searched twice, the second time harder, and the lower sound one is kept. ", "Our DFT code warns that the Berry phases' mesh is coarse, but 2×2×4 k-points changed 7 polarisations by 0.2% at most.", "Another quasi-random arrangement of the dopants changed 12 uniform barriers by 4% on average, and 19 meV per formula unit at most."], "starting_state": {"r²SCAN+rVV10": {"a_A": 3.324, "c_A": 5.318, "c_over_a": 1.6, "mean_u": 0.3828, "least_and_most_buckling_of_a_column_A": [0.42, 0.73], "volume_per_cation_site_A3": 25.45, "by_element": {"Ga": {"coordination": 4.0, "bond_A": 1.961, "bader_charge_e": 1.63}, "Lu": {"coordination": 4.0, "bond_A": 2.159, "bader_charge_e": 1.93}, "N": {"coordination": 3.7, "bond_A": 2.005, "bader_charge_e": -1.73}}, "mean_stress_in_the_plane_GPa": -2.7}, "gap_eV": {"r²SCAN+rVV10": 2.53, "HSE06": 3.36}}, "uniform_reversal": {"by the layered hexagonal structure": {"motion": "Each buckled layer flattens, and buckles the other way.", "barrier_meV_per_formula_unit": {"r²SCAN+rVV10": 395.3, "r²SCAN": 390.3, "PBEsol": 375.4, "LDA": 394.3, "HSE06": 406.7}, "polarisation_uC_per_cm2": {"r²SCAN+rVV10": 116.6, "r²SCAN": 116.3, "PBEsol": 116.8, "LDA": 119.1}, "steepest_slope_as_a_field_there_and_back_MV_per_cm": {"r²SCAN+rVV10": [31.8, 32.0], "r²SCAN": [31.7, 32.0], "PBEsol": [30.1, 30.3], "LDA": [31.8, 32.0]}, "reversed_state's_energy_meV_per_formula_unit": {"r²SCAN+rVV10": 1.7, "r²SCAN": 1.8, "PBEsol": 1.6, "LDA": 1.7}, "r²SCAN+rVV10": {"anions'_mean_travel_against_the_cations_A": 1.246, "effective_charge_of_an_anion_over_that_travel_e": -2.97, "images": {"charge_switched_uC_per_cm2": [0.0, 4.0, 14.5, 34.7, 59.7, 87.6, 117.3, 146.0, 173.2, 197.8, 218.2, 229.2, 233.2], "energy_meV_per_formula_unit": [0.0, 9.5, 47.4, 138.8, 260.1, 358.3, 395.2, 360.6, 267.0, 147.8, 52.9, 12.0, 1.7], "largest_force_left_eV_per_A": 0.07}}, "top": {"r²SCAN+rVV10": {"a_A": 3.324, "c_A": 5.145, "c_over_a": 1.548, "mean_u": 0.5007, "least_and_most_buckling_of_a_column_A": [-0.01, 0.01], "volume_per_cation_site_A3": 24.62, "by_element": {"Ga": {"coordination": 3.1, "bond_A": 1.862, "bader_charge_e": 1.64}, "Lu": {"coordination": 4.0, "bond_A": 2.132, "bader_charge_e": 1.94}, "N": {"coordination": 2.9, "bond_A": 1.912, "bader_charge_e": -1.74}}, "mean_stress_in_the_plane_GPa": -20.3}, "gap_eV": {"r²SCAN+rVV10": 2.02, "HSE06": 2.83}}}}, "lowest_free_path_found": {"search": "PET-MAD relaxed 10 paths, towards 1 reversed state. The one that was kept, by its r²SCAN+rVV10 top, began as the route by the layered hexagonal structure, taken by single columns. It has 15 high summits in PET-MAD, of which r²SCAN+rVV10 refined 2.", "barrier_meV_per_formula_unit": {"r²SCAN+rVV10": 79.4, "r²SCAN": 74.3, "PBEsol": 74.7, "LDA": 79.9, "HSE06": 69.9}, "r²SCAN+rVV10": {"barrier_eV_per_cell": 3.81, "barrier_over_the_lowest_uniform_one": 0.2, "columns_at_the_top": {"under a fifth of the way": 12, "on their way": 1, "over four fifths of the way": 11}}, "top": {"r²SCAN+rVV10": {"a_A": 3.324, "c_A": 5.385, "c_over_a": 1.62, "mean_u": 0.4933, "least_and_most_buckling_of_a_column_A": [-0.76, 0.77], "volume_per_cation_site_A3": 25.77, "by_element": {"Ga": {"coordination": 3.9, "bond_A": 1.947, "bader_charge_e": 1.64}, "Lu": {"coordination": 4.0, "bond_A": 2.165, "bader_charge_e": 1.94}, "N": {"coordination": 3.7, "bond_A": 1.993, "bader_charge_e": -1.74}}, "mean_stress_in_the_plane_GPa": -4.5}, "gap_eV": {"r²SCAN+rVV10": 2.2, "HSE06": 2.98}}}, "changes": {"from": "GaN with Lu on 33.3% of the cation sites, as a (0001) film at 0% biaxial strain", "the barrier to uniform reversal by the layered hexagonal structure, in meV per formula unit": {"r²SCAN+rVV10": 53.0, "r²SCAN": 48.2, "PBEsol": 51.9, "LDA": 56.3, "HSE06": 48.2, "methods_agree_on_the_sign": "yes"}, "the barrier on the lowest free path found, in meV per formula unit": {"r²SCAN+rVV10": 5.4, "r²SCAN": 5.5, "PBEsol": 4.9, "LDA": 4.6, "HSE06": 6.5, "methods_agree_on_the_sign": "yes"}, "the polarisation that reverses by the layered hexagonal structure, in μC/cm²": {"r²SCAN+rVV10": 5.1, "r²SCAN": 4.9, "PBEsol": 5.1, "LDA": 5.3, "methods_agree_on_the_sign": "yes"}}, "r²SCAN+rVV10_structure_at_the_top_by_the_layered_hexagonal_structure": {"cell_A": [[9.973, 0.0, 0.0], [0.0, 11.515, 0.0], [0.0, 0.0, 10.29]], "fractional_positions": {"Ga": "0.0019 0.0273 0.9715; 0.1600 0.2545 0.9561; 0.9992 0.1586 0.2477; 0.9887 0.0016 0.4689; 0.1564 0.2521 0.4822; 0.9858 0.1713 0.6900; 0.1522 0.4181 0.7120; 0.0019 0.6816 0.2061; 0.1610 0.9260 0.2351; 0.9844 0.4994 0.4656; 0.9945 0.6691 0.7300; 0.1605 0.9249 0.7118; 0.3309 0.1651 0.2160; 0.4975 0.3971 0.2295; 0.5121 0.2442 0.4842; 0.3360 0.4930 0.9718; 0.5045 0.7308 0.9633; 0.5060 0.9206 0.2239; 0.5121 0.7481 0.4787; 0.5092 0.9111 0.7119; 0.8356 0.2521 0.9848; 0.6681 0.1580 0.2077; 0.6757 0.9958 0.4755; 0.8236 0.2461 0.4551; 0.6786 0.1633 0.7367; 0.8375 0.4154 0.7185; 0.6614 0.4974 0.9857; 0.8378 0.9257 0.2046; 0.6719 0.4985 0.4615; 0.8294 0.7513 0.4713; 0.6848 0.6708 0.7195; 0.8417 0.9234 0.7320", "Lu": "0.1589 0.4065 0.2254; 0.9988 0.4952 0.9668; 0.1719 0.7647 0.9664; 0.1550 0.7523 0.4719; 0.3356 0.0003 0.9802; 0.5002 0.2539 0.9710; 0.3427 0.0070 0.4611; 0.3262 0.1689 0.7193; 0.5157 0.4183 0.7180; 0.3376 0.6619 0.2221; 0.3343 0.4855 0.4731; 0.3364 0.6670 0.7194; 0.6635 0.9947 0.9629; 0.8292 0.4117 0.2241; 0.8325 0.7579 0.9662; 0.6710 0.6689 0.2271", "N": "0.9951 0.0011 0.2359; 0.1656 0.2248 0.2414; 0.9901 0.1664 0.4755; 0.1376 0.4122 0.4468; 0.0009 0.0088 0.7055; 0.1398 0.2602 0.6985; 0.9979 0.1852 0.9633; 0.1835 0.4090 0.9927; 0.9948 0.5241 0.1978; 0.1613 0.7625 0.2237; 0.9768 0.6564 0.4931; 0.1541 0.9324 0.4512; 0.9963 0.5013 0.7372; 0.1531 0.7621 0.7149; 0.0060 0.6700 0.9447; 0.1485 0.9398 0.9967; 0.3403 0.0018 0.2264; 0.4979 0.2373 0.2056; 0.3354 0.1897 0.4947; 0.5255 0.4036 0.4980; 0.3352 0.9836 0.7170; 0.5189 0.2384 0.7477; 0.3144 0.1745 0.9418; 0.5008 0.4311 0.9474; 0.3451 0.4802 0.2502; 0.4998 0.7667 0.2389; 0.3456 0.6707 0.4727; 0.5208 0.9103 0.4913; 0.3165 0.4864 0.6951; 0.5247 0.7472 0.7037; 0.3415 0.6523 0.9683; 0.4931 0.8856 0.9458; 0.6679 0.9955 0.2055; 0.8334 0.2297 0.2371; 0.6643 0.1562 0.4544; 0.8302 0.4111 0.4521; 0.6728 0.0009 0.7336; 0.8267 0.2547 0.7035; 0.6829 0.1699 0.9904; 0.8140 0.4096 0.9915; 0.6438 0.4877 0.2335; 0.8475 0.7672 0.2010; 0.6732 0.6633 0.4515; 0.8333 0.9122 0.4820; 0.6949 0.5139 0.7138; 0.8366 0.7598 0.7378; 0.6607 0.6548 0.9948; 0.8552 0.9368 0.9558"}}, "run_times": ["one route's r²SCAN+rVV10 relaxations and elastic bands in our DFT code, with starts and steps from PET-MAD (96 atoms): 1,092 s on 8 vCPUs (AMD EPYC 9755).", "a search for paths with PET-MAD, and its r²SCAN+rVV10 saddles in our DFT code, 2 runs (96 atoms): 1,817 to 5,763 s each on 16 vCPUs (Intel Xeon 6975P-C).", "r²SCAN+rVV10 single points in our DFT code, with a search for lower electronic states and Bader charges (96 atoms): 696 s on 8 vCPUs (AMD EPYC 9755).", "the phases, bands and saddle relaxed again in r²SCAN, in our DFT code, with steps from PET-MAD (96 atoms): 1,158 s on 8 vCPUs (AMD EPYC 9755).", "r²SCAN single points in our DFT code, with a search for lower electronic states (96 atoms): 127 s on 8 vCPUs (AMD EPYC 9755).", "the phases, bands and saddle relaxed again in PBEsol, in our DFT code, with steps from PET-MAD (96 atoms): 597 s on 8 vCPUs (AMD EPYC 9755).", "PBEsol single points in our DFT code, with a search for lower electronic states (96 atoms): 121 s on 8 vCPUs (AMD EPYC 9755).", "the phases, bands and saddle relaxed again in LDA, in our DFT code, with steps from PET-MAD (96 atoms): 752 s on 8 vCPUs (AMD EPYC 9755).", "LDA single points in our DFT code, with a search for lower electronic states (96 atoms): 111 s on 8 vCPUs (AMD EPYC 9755).", "HSE06 single points in our DFT code, with a search for lower electronic states (96 atoms): 39 s on one H100.", "r²SCAN+rVV10 single points in our DFT code, with a search for lower electronic states and Berry phases (96 atoms): 372 s on 8 vCPUs (Intel Xeon 6975P-C).", "r²SCAN single points in our DFT code, with a search for lower electronic states and Berry phases (96 atoms): 372 s on 8 vCPUs (AMD EPYC 9755).", "PBEsol single points in our DFT code, with a search for lower electronic states and Berry phases (96 atoms): 219 s on 8 vCPUs (AMD EPYC 9755).", "LDA single points in our DFT code, with a search for lower electronic states and Berry phases (96 atoms): 272 s on 8 vCPUs (AMD EPYC 9755)."]}